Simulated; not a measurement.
{"formula": "In2USnCl8", "space_group": "P-1", "property": "effective masses", "method": {"name": "r²SCAN+rVV10 without spin–orbit coupling or phonons, as the bare bands' conductivity masses, averaged over each edge's carriers at 300 K", "program": "The DFT code and BoltzTraP2 26.3.1"}, "notes": ["A carrier's mass is the harmonic mean over directions.", "The distance to the next band is the least at one k-point, among the states within 0.1 eV of the edge.", "A density-of-states mass is that of one band with both spins which would hold as many carriers.", "The moments are held in their order, which a real crystal may have lost at 300 K. Another order, even of nearly the same energy, can halve or double a heavy mass.", "Values are capped at 50 mₑ. A heavier mass is only rough, and the interpolation's noise can make it far too light.", "In reality an actinide's 5f bands are much changed by spin–orbit coupling and by correlation, which are left out, so the figures for any edge that is made of them are only a rough guide.", "Coordinates of k are in the reciprocal axes of the conventional cell.", "The remaining notes are on the crystal's structure and ground state.", "A partly filled 5f shell has several states in r²SCAN, and a calculation can end in one that is up to 0.1 eV per atom above the lowest, with another gap and another ranking of the magnetic orders. In our tests against measurement, r²SCAN bound uranium's fluorides and chlorides too strongly, by 0.06 to 0.24 eV per atom, and most at its highest valences.", "The ground state's moments on uranium are the spins alone, without the orbital moments that spin–orbit coupling brings. The real moments on uranium, and their order, may be quite different, or they may vanish.", "r²SCAN puts the filled 5f levels of uranium too high and the empty ones too low, so the real gap may be much wider than r²SCAN's, as it was by 1.5 to 2 eV in our tests of three dioxides.", "With spin–orbit coupling a gap in r²SCAN+rVV10 is usually too narrow, so it needn't be nearer the real one than the gap without.", "r²SCAN+rVV10 can choose the wrong magnetic order, or give one to a crystal that really has none."], "caution": "Some of these results are doubtful; see the notes after them.", "values": {"electron_mass_mₑ": 32, "electron_masses_by_direction_mₑ": {"at 5° from c": 17, "at 14° from [1−10]": 46, "at 12° from [110]": "over 50"}, "electron_mass_within_layers_mₑ": 26, "electron_density_of_states_mass_mₑ": 12, "effective_density_of_conduction_states_at_300_K_per_cm3": 1e+21, "conduction_bottom_at": "zone-boundary point k = (0.5, −0.5, 0.5)", "distance_to_the_next_conduction_band_of_its_spin_eV": 0.0, "distance_to_the_conduction_bottom_of_the_other_spin_eV": 0.74, "hole_mass_mₑ": 16, "hole_masses_by_direction_mₑ": {"at 23° from b": 9.4, "at 8° from c": 20, "at 9° from the normal to the bc plane": 37}, "hole_mass_within_layers_mₑ": 13, "hole_density_of_states_mass_mₑ": 5.6, "effective_density_of_valence_states_at_300_K_per_cm3": 3.3e+20, "valence_top_at": "zone-boundary point k = (0.5, −0.5, 0)", "distance_to_the_next_valence_band_of_its_spin_eV": 0.03, "distance_to_the_valence_top_of_the_other_spin_eV": 0.29}, "structure": {"cell": {"a": 6.125, "b": 8.387, "c": 7.813, "alpha": 105.15, "beta": 89.14, "gamma": 109.95}, "sites": [["In", "2i", 0.3616, 0.7044, 0.4941], ["U", "1a", 0, 0, 0], ["Sn", "1c", 0, 0.5, 0], ["Cl", "2i", 0.1293, 0.4328, 0.6552], ["Cl", "2i", 0.1446, 0.9687, 0.686], ["Cl", "2i", 0.2883, 0.8607, 0.1007], ["Cl", "2i", 0.2884, 0.3361, 0.1175]], "relaxed_in": "r²SCAN+rVV10", "starting_structure": "a calculated one from the Alexandria database"}, "ground_state": {"method": "r²SCAN+rVV10", "program": "dft", "energy_above_hull_meV_per_atom": 85, "magnetic_order": "ferromagnetic", "kind_of_order_is_decided_in_this_method": false}, "notes_on_the_results": {"notes": ["Electrons, whose edge lies at the zone-boundary point k = (0.5, −0.5, 0.5): 17.0 mₑ at 5° from c, 46.1 at 14° from [1−10] and 70 at 12° from [110], with a harmonic mean of 31.7. Within the layers the mass runs from 17.1 mₑ at 3° from c to 53 at 12° from b, with a harmonic mean of 25.9, or 25.5 with the heavier counted as 50. Their density-of-states mass, that of one band with both spins which would hold as many carriers as all their valleys do, is 11.8 mₑ. At the edge's own wavevector, the next band of its spin lies 0.10 eV higher. Among the states within 0.1 eV of the edge, that vertical distance falls to zero. The other spin's edge lies about 0.74 eV higher.", "HSE06 puts the conduction bottom at zone-boundary point k = (0.5, 0, 0), so the electrons' masses may differ from these.", "HSE06 puts the valence top at zone-boundary point k = (0.5, −0.5, 0.5), so the holes' masses may differ from these.", "The gap of these bands, 1.13 eV, is well under HSE06's, 2.37, so their edges may be other states than the real ones, or have other shapes.", "The remaining notes are on the crystal's structure and ground state.", "The crystal's relaxation moved far from the starting structure.", "The magnetic order is undecided, since the lowest states are too close to rank with confidence."], "on_the_method": {"known_error": "We have no test on magnets or on bands as narrow as its electrons' and holes', whose masses depend strongly on the functional, and whose real carriers often hop as small polarons."}}, "run_times": {"this_property": ["r²SCAN+rVV10 single point with band energies, 5 runs (12 atoms, 144 k-points, spin-polarised): from 35 s (bands at 320 k-points) to 79 s (bands at 274 k-points) on 16 vCPUs, summing to 4.5 min.", "BoltzTraP2, band interpolation and Boltzmann transport (12 atoms, 7 bands, 316 irreducible k-points): 3 s on 4 vCPUs (AMD EPYC).", "Together these used 73 vCPU-minutes."]}}